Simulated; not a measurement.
{"formula": "CoIr3", "space_group": "Imm2", "property": "magnetic ground state among collinear orders", "method": {"name": "r²SCAN", "program": "dft", "known_error": "On metals of V to Ni other than oxides and halides in our tests, it told rightly whether a magnet has a net moment or is an antiferromagnet in 82 of 96, made strong magnets' net moments 14% too large on average, and gave moments to 13 of 22 that have no magnetic order. Its competing phases and elements may have used any of our builds. Put on one zero, their energies agreed within 0.13 meV per atom in nine of ten, but about one magnetic run in fifty ended in another state."}, "notes": ["The moments are spins alone, and a site's is that within a sphere whose radius is about 0.4 of its atom's shortest bond.", "A label such as Ir1 counts that element's sites, in the structure's order.", "The values with spin–orbit coupling rest on a further run, with no atom moved and the spins started along c. All the others leave it out.", "Moments that are too large can reverse the polarisation's sign, as they do in iron.", "r²SCAN puts the magnetic metals Cr, Fe and Co too low in energy beside many of their compounds, so one that has been made can seem unstable, most of all where that element is among its competing phases.", "In our tests r²SCAN made most magnetic metals' net moments too large, a few by over half. A weak moment can be several times too large, and even a large one may not be real."], "caution": "Some of these results are doubtful; see the notes after them.", "structure": {"cell": {"a": 2.702, "b": 8.599, "c": 4.685}, "sites": [["Co", "2a", 0, 0, 0], ["Ir", "2b", 0, 0.5, -0.0012], ["Ir", "4d", 0, 0.25, 0.6723]], "relaxed_in": "r²SCAN", "starting_structure": "a calculated one from the Alexandria database"}, "values": {"magnetic_order": "ferromagnetic", "kind_of_order_is_decided_in_this_method": true, "net_moment_μB_per_formula_unit": 3.08, "magnetisation_T": 0.66, "site_moments_μB": {"Co": 2.23, "Ir1": 0.34, "Ir2": 0.32}, "spin_polarisation_at_fermi_level_percent": -31, "with_spin_orbit": {"sizes_of_spin_moments_μB": {"Co": 2.22, "Ir": 0.33}, "net_spin_moment_μB_per_formula_unit": 3.06}, "without_it_on_the_same_k_points": {"sizes_of_spin_moments_μB": {"Co": 2.23, "Ir": 0.33}, "net_spin_moment_μB_per_formula_unit": 3.1}, "list_of_orders": [{"order": "parallel spins", "energy_meV_per_magnetic_atom": 0}, {"order": "spins opposed in none of the Co–Co pairs at 2.70 Å, half at 4.68 Å and 1/4 at 5.08 Å", "energy_meV_per_magnetic_atom": 48}, {"order": "spins opposed in none of the Co–Co pairs at 2.70 Å, all at 4.68 Å and half at 5.08 Å", "energy_meV_per_magnetic_atom": 84}, {"order": "spins opposed in all of the Co–Co pairs at 2.70 Å, none at 4.68 Å and half at 5.08 Å", "energy_meV_per_magnetic_atom": 96}]}, "ground_state": {"method": "r²SCAN", "program": "dft", "energy_above_hull_meV_per_atom": 2}, "notes_on_the_results": {"notes": ["By their coarse meshes of k-points, the list's energies can be several meV off.", "The polarisation is averaged over about 0.1 eV, and is negative since it favours the minority spin.", "This is the lowest state found from 11 collinear starts. The list's distances and energies, per Co, are from rougher runs with fewer k-points, on the structure relaxed from parallel spins. With the two compared states relaxed and with the full k-points, the best other state of short period (spins opposed in none of the pairs at 2.70 Å, all at 4.68 Å and half at 5.08 Å) lies 81 meV per Co higher. An order that turns over less often, as with two layers up and two down, or unevenly, as with one spin in four, lies closer to parallel spins, at +47 meV per Co with the full k-points, but isn't counted as the best other state. The list leaves out further states, from +105 up."]}}